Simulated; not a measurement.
{"formula": "CsLa2CuSe4", "space_group": "Cmcm", "property": "Bader charges", "method": {"name": "r²SCAN+rVV10, with Bader's analysis of the density", "program": "our DFT code", "known_error": "In our tests on over 100 crystals, our DFT code's and VASP's mean charges of an element differed by 0.01 e in the median, and by about 0.3 e at most, in perchlorates, where our DFT code's match a calculation with all the electrons."}, "notes": ["Sites are numbered by element in the order of the structure's list, and are given only where an element's atoms differ by 0.05 e or more.", "A Bader charge is not an oxidation state: in a salt it's usually smaller, and in an alloy it also counts how the atoms share the space.", "Our own script averages the atoms' charges, and gives any maximum of the density on a bond between two like atoms of a non-metal or metalloid to those atoms.", "The remaining notes are on the crystal's structure and ground state.", "r²SCAN+rVV10 puts Cu's and Ag's filled d levels too high, so such a compound's gap is typically 0.6 to 1.1 eV too narrow, and can close."], "values": {"mean_charges_e": {"Cs": 0.78, "La": 1.83, "Cu": 0.35, "Se": -1.2}, "charges_of_unlike_sites_e": {"Se1": -1.32, "Se2": -1.09, "Se3": -1.19}, "mean_basin_volumes_Å3": {"Cs": 35.9, "La": 22.2, "Cu": 15.5, "Se": 35.9}}, "structure": {"cell": {"a": 4.308, "b": 15.065, "c": 14.751}, "sites": [["Cs", "4c", 0, 0.104, 0.25], ["La", "8f", 0, 0.3652, 0.0601], ["Cu", "4c", 0, 0.834, 0.25], ["Se", "4a", 0, 0, 0], ["Se", "4c", 0, 0.4201, 0.25], ["Se", "8f", 0, 0.2599, 0.6133]], "relaxed_in": "r²SCAN+rVV10", "starting_structure": "a measured one from the Crystallography Open Database"}, "ground_state": {"method": "r²SCAN+rVV10", "program": "our DFT code", "energy_above_hull_meV_per_atom": 0, "magnetic_order": "none"}, "run_times": {"this_property": ["Our DFT code, r²SCAN+rVV10 single point with Bader charges (16 atoms, 80 k-points): 22 s on 16 vCPUs (AMD EPYC)."]}}